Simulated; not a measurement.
{"formula": "Ca2Pd4InSi3", "space_group": "P-4m2", "property": "optical response and colour of a metal", "method": {"name": "r²SCAN", "program": "dft", "known_error": "In our tests on 21 metals, its reflectance near 633 nm missed the measured one by 4 percentage points in the median, but by 19 to 28 in copper, TiN and AuAl₂, and in an earlier test by 38 in VN."}, "notes": ["The spectrum is that of independent particles, without local fields or spin–orbit coupling. The free electrons' damping isn't calculated, but taken as 0.1 eV. The transitions between bands are smeared by 0.1 eV, and their lifetimes, which would smooth peaks and dips, are left out.", "A reflectance is a flat surface's at normal incidence, and the colour is that of its mirror reflection in daylight. They and ε are means over polarisations. The film is free-standing and has that mean ε, and the sunlight is AM1.5G. The sphere is far smaller than the wavelength, and a value for a range is a mean over photon energy.", "The lowest plasmon is taken as the first energy at which ε₁ rises through zero with an ε₂ under 2, or under 5 if that zero is sharp. The strongest peak of energy loss can lie far higher. Over 8 eV ε₁ often grazes zero, so the plasmon can be many eV wide, and another zero could have counted. Its energy hasn't been tested against measurement."], "structure": {"cell": {"a": 4.229, "c": 10.363}, "sites": [["Ca", "2g", 0, 0.5, 0.2425], ["Pd", "1a", 0, 0, 0], ["Pd", "1b", 0.5, 0.5, 0], ["Pd", "2g", 0, 0.5, 0.6525], ["In", "1c", 0.5, 0.5, 0.5], ["Si", "1d", 0, 0, 0.5], ["Si", "2g", 0, 0.5, 0.8806]], "relaxed_in": "r²SCAN", "starting_structure": "a calculated one from the Alexandria database"}, "values": {"unscreened_plasma_energy_of_free_electrons_eV": 5.03, "least_unscreened_plasma_energy_over_polarisations_eV": 4.12, "polarisation_of_plasmon_and_onset": "across c", "lowest_plasmon_eV": 13.59, "interband_onset_eV": null, "reflectance_percent": {"450 nm": 58, "550 nm": 68, "633 nm": 66, "650 nm": 66}, "permittivity_at_633_nm": {"ε1": -10, "ε2": 13}, "interband_ε2": {"0.5 eV": 69, "0.75 eV": 60, "1 eV": 33, "1.25 eV": 23, "1.5 eV": 17, "2 eV": 13, "3 eV": 3.8, "5 eV": 6.0}, "plasmonic_quality_−ε1/ε2_at_633_nm": 0.78, "colour_CIELAB": {"L*": 85, "a*": -5, "b*": 8, "C*": 10}, "sunlight_absorbed_by_an_opaque_piece_percent": 31, "daylight_through_a_10_nm_film_percent": 35, "width_of_hyperbolic_range_eV": 0.0, "absorption_of_a_small_sphere_in_water_um2_per_um3": {"400 to 700 nm": 35, "700 to 1350 nm": 4.9}, "mean_interband_ε2_from_800_to_2500_nm": 39}, "ground_state": {"method": "r²SCAN", "program": "dft", "energy_above_hull_meV_per_atom": 60, "magnetic_order": "none"}, "notes_on_the_results": {"notes": ["The free electrons' plasma energy is 5.03 eV (5.4 across c and 4.1 along c). The plasmon is given for light polarised across c, where the crystal conducts best. That polarisation's ε₁ first rises through zero at 3.27 eV, but with an ε₂ of 5.1 that is too damped to count as a plasmon. The lowest zero that is sharp, or has little loss, is the plasmon at 13.59 eV. By axis, the lowest plasmons are: none under 8 eV (a zero at 3.27 eV is too damped) across c and 3.20 eV along c.", "Up to 8 eV, the mean ε₂ of the transitions between bands has a local peak of 6.4 at 4.0 eV. For light polarised across c, the ε₂ of the transitions between bands is already over 1 at 0.3 eV, the lowest energy that is looked at, so no onset is given. A clear window, in which it stays under 1 just above the plasmon, is looked for only where the plasmon lies under 5 eV.", "At 633 nm, by axis, ε is −8.1 + 13i across c and −15 + 13i along c. Depending on the polarisation, it reflects 62% across c and 74% along c, a contrast of 12 points.", "Between 0.5 and 5 eV, a small sphere of it in water absorbs with its most prominent peak at 2.95 eV, where its cross-section for each volume is 78 μm² per μm³ and ε is −3.0 + 3.1i for the polarisation that absorbs most. The sphere's plasmon needs ε₁ near −3.5 and a small ε₂.", "From 5.30 eV to 5.74 eV, ε₁ is negative for one polarisation and positive for another, and that is the widest of several such stretches. But to count as hyperbolic it has to be larger in size than ε₂ in both, and no such range is 0.05 eV wide. Within that stretch it comes nearest at 5.47 eV, where ε is 0.66 + 6.0i across c and −0.72 + 6.6i along c."]}, "run_times": {"this_property": ["r²SCAN single point with independent-particle optics (10 atoms, 300 k-points, 75-point k-mesh for the optics, 148 bands, k·p interpolation between the k-points): 1.9 min on 4 vCPUs (Intel Xeon)."]}}